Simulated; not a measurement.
{"formula": "KSi2P3", "space_group": "C2/c", "property": "relaxed structure and ground state", "method": {"name": "vdW-DF3-opt2", "program": "VASP 6.6.1", "in_general": "The crystal is relaxed with density functional theory in VASP, a plane-wave PAW code, using vdW-DF3-opt2, a nonlocal van der Waals functional, with spin. DFT starts from a learned potential's guess (PET-MAD or PET-OMat) where that lies near the starting structure, and from the starting structure too where the guess goes far. A few collinear magnetic orders are tried wherever a moment survives, and the relaxation keeps the starting symmetry unless such an order lowers it. All this is at 0 K, for perfectly ordered crystals, without zero-point energy, spin–orbit coupling or a Hubbard U. VASP gives the energies, forces and stresses, and our own optimiser moves the atoms and the cell, with the stress corrected for the finite cutoff."}, "structure": {"cell": {"a": 10.145, "b": 10.145, "c": 20.976, "beta": 96.95}, "sites": [["K", "8f", 0.0793, 0.1877, 0.0681], ["K", "8f", 0.1702, 0.4372, 0.4319], ["Si", "4e", 0, 0.0613, 0.25], ["Si", "4e", 0, 0.5637, 0.25], ["Si", "8f", 0.0313, 0.1875, 0.8748], ["Si", "8f", 0.2188, 0.4375, 0.6254], ["Si", "8f", 0.2488, 0.1875, 0.75], ["P", "8f", 0.0779, 0.3126, 0.5614], ["P", "8f", 0.0995, 0.4287, 0.1832], ["P", "8f", 0.1171, 0.0535, 0.6827], ["P", "8f", 0.1329, 0.1963, 0.3168], ["P", "8f", 0.1508, 0.3215, 0.8173], ["P", "8f", 0.1723, 0.0625, 0.9387]], "relaxed_in": "vdW-DF3-opt2", "starting_structure": "a measured one from the Crystallography Open Database", "before_relaxation": {"space_group": "C2/c", "cell": {"a": 10.133, "b": 10.138, "c": 21.118, "beta": 96.88}, "sites": [["K", "8f", 0.079, 0.1879, 0.067], ["K", "8f", 0.1706, 0.4373, 0.433], ["Si", "4e", 0, 0.061, 0.25], ["Si", "4e", 0, 0.564, 0.25], ["Si", "8f", 0.031, 0.1875, 0.8736], ["Si", "8f", 0.2192, 0.4375, 0.6266], ["Si", "8f", 0.2484, 0.1877, 0.75], ["P", "8f", 0.0787, 0.3125, 0.5639], ["P", "8f", 0.1013, 0.4301, 0.1847], ["P", "8f", 0.1156, 0.0556, 0.6838], ["P", "8f", 0.134, 0.1953, 0.3153], ["P", "8f", 0.1488, 0.3195, 0.8164], ["P", "8f", 0.1718, 0.0623, 0.9361]]}}, "values": {"volume_Å3_per_atom": 22.32, "density_g_per_cm3": 2.33, "formation_energy_eV_per_atom": -0.375, "band_gap_eV": 1.01, "least_direct_gap_eV": 1.1, "magnetic_order": "none"}, "measured": ["Measured at an unlisted temperature: a = 10.133 Å, b = 10.138 Å, c = 21.118 Å and β = 96.88° (Feng et al., Journal of Solid State Chemistry, 2013; COD 1562574). The relaxed volume is 0.5% smaller. In the measured cell, the relaxed fractional coordinates put every atom within 0.06 Å of its measured place."], "notes_on_the_results": {"notes": ["Relaxed KSi₂P₃: space group C2/c, 48 atoms in the primitive cell, 22.32 Å³ per atom, 2.33 g/cm³", "Neighbours: K1 and K2 have 8 P at 3.24 to 3.59 Å and 2 K at 3.58 to 3.59 Å. Si1, Si2 and Si5 have 4 P at 2.27 to 2.28 Å [SiP₄ tetrahedron, angles 104 to 118°]. Si3 and Si4 have 4 P at 2.23 to 2.27 Å [SiP₄ tetrahedron, angles 107 to 116°]. P1 and P6 have 2 Si at 2.23 Å (107° apart) and 4 K at 3.24 to 3.59 Å. P2, P3, P4 and P5 have 3 Si at 2.26 to 2.28 Å and 2 K at 3.42 to 3.43 Å. The shortest Si–Si distance is 3.57 Å.", "Formation energy: −0.375 eV per atom, from bcc K (space group Im-3m), Si (space group Fd-3m) and black P (space group Cmce; measured enthalpies usually start from red P or else from white P, which lies higher).", "Magnetism: no moments survive from a start with parallel spins.", "Band gap (vdW-DF3-opt2): 1.01 eV, indirect, from a point near k = (0.32, 0.33, 0) to Γ. At their nearest, the two edges' k-points lie 0.29 Å⁻¹ apart. The least direct gap is 1.10 eV, at Γ. Here k is in the reciprocal axes of the conventional cell."]}, "run_times": {"this_calculation": ["The learned potential PET-MAD, first guess at the structure, which DFT may not use (48 atoms): 13 s on 4 vCPUs (AMD EPYC).", "VASP, vdW-DF3-opt2 single point, 2 runs (48 atoms): 2.9 min (9 k-points, spin-polarised, light settings) and 3.9 min (24 k-points) on 32 vCPUs.", "The learned potential PET-OMat, finite-difference Hessian to precondition DFT's relaxation (48 atoms): 18 s on 4 vCPUs (Intel Xeon).", "VASP, vdW-DF3-opt2 relaxation (48 atoms, 15 k-points, 4 steps): 12 min on 32 vCPUs (AMD EPYC).", "VASP, vdW-DF3-opt2 single point with band energies (48 atoms, 15 k-points, bands at 136 k-points): 29 min on 32 vCPUs (AMD EPYC).", "Together these used 25 vCPU-hours."]}}